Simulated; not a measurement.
{"formula": "Na2Ba2B10O17(OH)2", "space_group": "C2", "property": "Bader charges", "method": {"name": "r²SCAN, with Bader's analysis of the density", "program": "our DFT code", "known_error": "In our tests on over 100 crystals, our DFT code's and VASP's mean charges of an element differed by 0.01 e in the median, and by about 0.3 e at most, in perchlorates, where our DFT code's match a calculation with all the electrons."}, "notes": ["Sites are numbered by element in the order of the structure's list, and are given only where an element's atoms differ by 0.05 e or more.", "A Bader charge is not an oxidation state: in a salt it's usually smaller, and in an alloy it also counts how the atoms share the space.", "Our own script averages the atoms' charges, and gives any maximum of the density on a bond between two like atoms of a non-metal or metalloid to those atoms.", "The remaining notes are on the crystal's structure and ground state.", "The gap in r²SCAN is typically 20 to 30% too narrow, by our tests."], "values": {"mean_charges_e": {"Na": 0.9, "Ba": 1.67, "H": 0.63, "B": 2.43, "O": -1.62}, "charges_of_unlike_sites_e": {"O1": -1.63, "O2": -1.64, "O3": -1.64, "O4": -1.63, "O5": -1.63, "O6": -1.64, "O7": -1.64, "O8": -1.61, "O9": -1.63, "O10": -1.48}, "mean_basin_volumes_Å3": {"Na": 9.4, "Ba": 23.1, "H": 1.6, "B": 1.3, "O": 14.5}}, "structure": {"cell": {"a": 11.452, "b": 6.678, "c": 9.339, "beta": 93.68}, "sites": [["Na", "2a", 0, -0.0026, 0], ["Na", "2a", 0, 0.4821, 0], ["Ba", "4c", 0.1685, 0.1899, 0.3934], ["H", "4c", 0.2119, 0.8559, 0.828], ["B", "4c", 0.0325, 0.5194, 0.6735], ["B", "4c", 0.0521, 0.8854, 0.6365], ["B", "4c", 0.1173, 0.7515, 0.23], ["B", "4c", 0.1637, 0.2086, 0.7245], ["B", "4c", 0.2485, 0.2507, 0.9721], ["O", "2b", 0, 0.9582, 0.5], ["O", "4c", 0.0295, 0.9024, 0.2491], ["O", "4c", 0.066, 0.3236, 0.6517], ["O", "4c", 0.069, 0.5475, 0.2591], ["O", "4c", 0.0942, 0.6741, 0.6232], ["O", "4c", 0.1404, 0.7506, 0.0718], ["O", "4c", 0.1501, 0.2236, 0.8834], ["O", "4c", 0.1588, 0.001, 0.6759], ["O", "4c", 0.2257, 0.7962, 0.3131], ["O", "4c", 0.2285, 0.2788, 0.1146]], "relaxed_in": "r²SCAN", "starting_structure": "a measured one from the Crystallography Open Database"}, "ground_state": {"method": "r²SCAN", "program": "our DFT code", "energy_above_hull_meV_per_atom": 0, "magnetic_order": "none"}, "run_times": {"this_property": ["Our DFT code, r²SCAN single point with Bader charges (35 atoms, 120 k-points): 31 s on 16 vCPUs (AMD EPYC)."]}}